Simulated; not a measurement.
{"series": "Ions by the loss of OEt from SiHₙ(OEt)2, in the gas", "what_changes": "the number of H ligands, n", "about": "These values are gathered from the members' own records, and the series may have further members that aren't given here. A pair of members is compared in the methods that have both. The methods disagree on it if two put it in opposite orders, each by more than any stated margin, and it's otherwise too close to tell if one is within that margin. Signs are counted likewise. A percentage is null where the mean size is within the margin. Agreement between methods doesn't show that they're right.", "quantities": [{"quantity": "the threshold at 0 K of dissociative attachment, with the electron on what is lost, in eV", "methods_and_checks": ["A threshold is the least energy that an electron has to bring for the parts at rest, with no barrier or resonance calculated, and a negative one means that the step gives out energy. Single points in PySCF, in a triple-zeta basis with diffuse functions (quadruple zeta for CCSD(T)), on ωB97X-D3(BJ) structures, with a shared spin–orbit shift and, unless the value is vertical, zero-point energy. A member may never have been made. Each ion has the lowest form that any start reached. Other isomers weren't searched for, and may lie lower. Thresholds of attachment aren't checked against measurements."], "members": [{"member": "e⁻ + Si(OEt)2 → Si(OEt) + OEt⁻", "ωB97M-V": 3.22, "PBE0-D3(BJ)": 3.04, "r²SCAN-D4": 2.99, "B2GP-PLYP-D3(BJ)": 3.14, "CCSD(T)": 3.16}, {"member": "e⁻ + SiH(OEt)2 → SiH(OEt) + OEt⁻", "ωB97M-V": 1.56, "PBE0-D3(BJ)": 1.81, "r²SCAN-D4": 1.89, "B2GP-PLYP-D3(BJ)": 1.76, "CCSD(T)": 1.67}, {"member": "e⁻ + SiH2(OEt)2 → SiH2(OEt) + OEt⁻", "ωB97M-V": 3.46, "PBE0-D3(BJ)": 3.24, "r²SCAN-D4": 3.16, "B2GP-PLYP-D3(BJ)": 3.4, "CCSD(T)": 3.45}], "agreement": {"margin": 0.05, "all methods": {"on_each_member's_sign": {"agree": 3, "disagree": 0}, "on_each_pair's_order": {"agree": 3, "disagree": 0}}, "PBE0-D3(BJ) against ωB97M-V": {"on_each_member's_sign": {"agree": 3, "disagree": 0}, "on_each_pair's_order": {"agree": 3, "disagree": 0}, "mean_difference": -0.05, "mean_absolute_difference_as_percent_of_the_mean_size": 7.9, "mean_absolute_difference_in_changes_between_members_as_percent_of_their_mean_size": 24.7}, "r²SCAN-D4 against ωB97M-V": {"on_each_member's_sign": {"agree": 3, "disagree": 0}, "on_each_pair's_order": {"agree": 3, "disagree": 0}, "mean_difference": -0.0667, "mean_absolute_difference_as_percent_of_the_mean_size": 10.4, "mean_absolute_difference_in_changes_between_members_as_percent_of_their_mean_size": 33.2}, "B2GP-PLYP-D3(BJ) against ωB97M-V": {"on_each_member's_sign": {"agree": 3, "disagree": 0}, "on_each_pair's_order": {"agree": 3, "disagree": 0}, "mean_difference": 0.02, "mean_absolute_difference_as_percent_of_the_mean_size": 4.1, "mean_absolute_difference_in_changes_between_members_as_percent_of_their_mean_size": 14.7}, "CCSD(T) against ωB97M-V": {"on_each_member's_sign": {"agree": 3, "disagree": 0}, "on_each_pair's_order": {"agree": 3, "disagree": 0}, "mean_difference": 0.0133, "mean_absolute_difference_as_percent_of_the_mean_size": 2.2, "mean_absolute_difference_in_changes_between_members_as_percent_of_their_mean_size": 8.9}}}, {"quantity": "the threshold at 0 K of dissociative ionisation, in eV", "methods_and_checks": ["A threshold is the least energy that an electron has to bring for the parts at rest, with no barrier or resonance calculated, and a negative one means that the step gives out energy. Single points in PySCF, in a triple-zeta basis with diffuse functions (quadruple zeta for CCSD(T)), on ωB97X-D3(BJ) structures, with a shared spin–orbit shift and, unless the value is vertical, zero-point energy. A member may never have been made. Each ion has the lowest form that any start reached. Other isomers weren't searched for, and may lie lower. The check that follows covers only the members that are marked as within it. On 16 measured thresholds of dissociative ionisation (of halomethanes, three hydrides and three carbonyls), ωB97M-V is off by a mean of 0.25 eV (2.1%), which passes the limit of 3% that was set beforehand, as do its trends."], "members": [{"member": "e⁻ + Si(OEt)2 → Si(OEt)⁺ + OEt + 2 e⁻", "note": "OEt keeps 1 imaginary mode, of up to 64i cm⁻¹, which pushing the atoms that way didn't remove.", "ωB97M-V": 10.68, "PBE0-D3(BJ)": 10.72, "r²SCAN-D4": 10.73, "B2GP-PLYP-D3(BJ)": 10.78, "CCSD(T)": 10.91}, {"member": "e⁻ + SiH(OEt)2 → SiH(OEt)⁺ + OEt + 2 e⁻", "note": "OEt keeps 1 imaginary mode, of up to 64i cm⁻¹, which pushing the atoms that way didn't remove.", "ωB97M-V": 11.41, "PBE0-D3(BJ)": 11.42, "r²SCAN-D4": 11.41, "B2GP-PLYP-D3(BJ)": 11.52, "CCSD(T)": 11.67}, {"member": "e⁻ + SiH2(OEt)2 → SiH2(OEt)⁺ + OEt + 2 e⁻", "note": "OEt keeps 1 imaginary mode, of up to 64i cm⁻¹, which pushing the atoms that way didn't remove.", "ωB97M-V": 11.78, "PBE0-D3(BJ)": 11.69, "r²SCAN-D4": 11.69, "B2GP-PLYP-D3(BJ)": 11.82, "CCSD(T)": 11.97}], "agreement": {"margin": 0.05, "all methods": {"on_each_member's_sign": {"agree": 3, "disagree": 0}, "on_each_pair's_order": {"agree": 3, "disagree": 0}}, "PBE0-D3(BJ) against ωB97M-V": {"on_each_member's_sign": {"agree": 3, "disagree": 0}, "on_each_pair's_order": {"agree": 3, "disagree": 0}, "mean_difference": -0.0133, "mean_absolute_difference_as_percent_of_the_mean_size": 0.4, "mean_absolute_difference_in_changes_between_members_as_percent_of_their_mean_size": 11.8}, "r²SCAN-D4 against ωB97M-V": {"on_each_member's_sign": {"agree": 3, "disagree": 0}, "on_each_pair's_order": {"agree": 3, "disagree": 0}, "mean_difference": -0.0133, "mean_absolute_difference_as_percent_of_the_mean_size": 0.4, "mean_absolute_difference_in_changes_between_members_as_percent_of_their_mean_size": 12.7}, "B2GP-PLYP-D3(BJ) against ωB97M-V": {"on_each_member's_sign": {"agree": 3, "disagree": 0}, "on_each_pair's_order": {"agree": 3, "disagree": 0}, "mean_difference": 0.0833, "mean_absolute_difference_as_percent_of_the_mean_size": 0.7, "mean_absolute_difference_in_changes_between_members_as_percent_of_their_mean_size": 6.4}, "CCSD(T) against ωB97M-V": {"on_each_member's_sign": {"agree": 3, "disagree": 0}, "on_each_pair's_order": {"agree": 3, "disagree": 0}, "mean_difference": 0.227, "mean_absolute_difference_as_percent_of_the_mean_size": 2.0, "mean_absolute_difference_in_changes_between_members_as_percent_of_their_mean_size": 6.4}}}, {"quantity": "the threshold at 0 K of dissociative attachment, with the electron on what remains, in eV", "methods_and_checks": ["A threshold is the least energy that an electron has to bring for the parts at rest, with no barrier or resonance calculated, and a negative one means that the step gives out energy. Single points in PySCF, in a triple-zeta basis with diffuse functions (quadruple zeta for CCSD(T)), on ωB97X-D3(BJ) structures, with a shared spin–orbit shift and, unless the value is vertical, zero-point energy. A member may never have been made. Each ion has the lowest form that any start reached. Other isomers weren't searched for, and may lie lower. Thresholds of attachment aren't checked against measurements."], "members": [{"member": "e⁻ + Si(OEt)2 → Si(OEt)⁻ + OEt", "note": "OEt keeps 1 imaginary mode, of up to 64i cm⁻¹, which pushing the atoms that way didn't remove.", "ωB97M-V": 4.42, "PBE0-D3(BJ)": 3.95, "r²SCAN-D4": 3.87, "B2GP-PLYP-D3(BJ)": 4.38, "CCSD(T)": 4.37}, {"member": "e⁻ + SiH(OEt)2 → SiH(OEt)⁻ + OEt", "note": "OEt keeps 1 imaginary mode, of up to 64i cm⁻¹, which pushing the atoms that way didn't remove.", "ωB97M-V": 2.84, "PBE0-D3(BJ)": 2.77, "r²SCAN-D4": 2.8, "B2GP-PLYP-D3(BJ)": 3.06, "CCSD(T)": 2.98}, {"member": "e⁻ + SiH2(OEt)2 → SiH2(OEt)⁻ + OEt", "note": "OEt keeps 1 imaginary mode, of up to 64i cm⁻¹, which pushing the atoms that way didn't remove.", "ωB97M-V": 3.62, "PBE0-D3(BJ)": 3.48, "r²SCAN-D4": 3.49, "B2GP-PLYP-D3(BJ)": 3.83, "CCSD(T)": 3.78}], "agreement": {"margin": 0.05, "all methods": {"on_each_member's_sign": {"agree": 3, "disagree": 0}, "on_each_pair's_order": {"agree": 3, "disagree": 0}}, "PBE0-D3(BJ) against ωB97M-V": {"on_each_member's_sign": {"agree": 3, "disagree": 0}, "on_each_pair's_order": {"agree": 3, "disagree": 0}, "mean_difference": -0.227, "mean_absolute_difference_as_percent_of_the_mean_size": 6.2, "mean_absolute_difference_in_changes_between_members_as_percent_of_their_mean_size": 25.3}, "r²SCAN-D4 against ωB97M-V": {"on_each_member's_sign": {"agree": 3, "disagree": 0}, "on_each_pair's_order": {"agree": 3, "disagree": 0}, "mean_difference": -0.24, "mean_absolute_difference_as_percent_of_the_mean_size": 6.6, "mean_absolute_difference_in_changes_between_members_as_percent_of_their_mean_size": 32.3}, "B2GP-PLYP-D3(BJ) against ωB97M-V": {"on_each_member's_sign": {"agree": 3, "disagree": 0}, "on_each_pair's_order": {"agree": 3, "disagree": 0}, "mean_difference": 0.13, "mean_absolute_difference_as_percent_of_the_mean_size": 4.3, "mean_absolute_difference_in_changes_between_members_as_percent_of_their_mean_size": 16.5}, "CCSD(T) against ωB97M-V": {"on_each_member's_sign": {"agree": 3, "disagree": 0}, "on_each_pair's_order": {"agree": 3, "disagree": 0}, "mean_difference": 0.0833, "mean_absolute_difference_as_percent_of_the_mean_size": 3.2, "mean_absolute_difference_in_changes_between_members_as_percent_of_their_mean_size": 13.3}}}]}